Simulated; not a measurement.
{"formula": "SrZn4Si3", "space_group": "P4/mmm", "property": "plasma frequency and Fermi velocity", "method": {"name": "r²SCAN", "program": "The DFT code and BoltzTraP2 26.3.1", "known_error": "In our tests on 28 metals, its plasma frequencies missed the measured ones by 13% in the median and were mostly too high, most of all in the magnets Fe and FeSn, at 1.7 and 2.6 times the measured."}, "notes": ["BoltzTraP2 interpolated the bands from 2277 irreducible k-points. The sums over the Fermi surface are at 300 K, without spin–orbit coupling. The plasma frequency is Drude's, unscreened. All electrons are taken to have one mean free path λ, which isn't calculated. Correlations that make electrons heavier are left out."], "structure": {"cell": {"a": 4.333, "c": 7.701}, "sites": [["Sr", "1a", 0, 0, 0], ["Zn", "4i", 0, 0.5, 0.3231], ["Si", "1b", 0, 0, 0.5], ["Si", "2h", 0.5, 0.5, 0.1549]], "relaxed_in": "r²SCAN", "starting_structure": "a calculated one from the Alexandria database"}, "values": {"plasma_frequency_eV": 3.71, "rms_fermi_velocity_1e5_m_per_s": 6.46, "resistivity_times_mean_free_path_1e-16_ohm_m2": 25.7, "lowest_plasma_frequency_eV": 3.46, "highest_plasma_frequency_eV": 3.83, "resistivity_times_mean_free_path_along_best_axis_1e-16_ohm_m2": 25.3, "resistivity_times_mean_free_path_along_worst_axis_1e-16_ohm_m2": 26.6}, "ground_state": {"method": "r²SCAN", "program": "dft", "energy_above_hull_meV_per_atom": 61, "magnetic_order": "none"}, "notes_on_the_results": {"notes": ["The plasma frequency is 3.83 eV in the ab plane and 3.46 along c, with a root mean square of 3.71. On their own k-mesh, these sums have 0.23 states per eV and atom at the Fermi level.", "The resistivity times λ is 25.3 × 10⁻¹⁶ Ω m² in the ab plane and 26.6 along c, with a harmonic mean of 25.7."]}, "run_times": {"this_property": ["r²SCAN single point with band energies, 2 runs (8 atoms, 294 k-points): 11 s (bands at 60 k-points) and 15 s (bands at 147 k-points) on 4 vCPUs (AMD EPYC).", "r²SCAN single point with band energies, 7 runs (8 atoms, 294 k-points): from 7 s (bands at 354 k-points) to 27 s (bands at 2,277 k-points) on 16 vCPUs (AMD EPYC), summing to 85 s.", "BoltzTraP2, band interpolation and Boltzmann transport, 5 runs (8 atoms, 6 bands): from 7 s (60 irreducible k-points) to 58 s (2,277 irreducible k-points) on 4 vCPUs (AMD EPYC), summing to 96 s.", "Together these used 31 vCPU-minutes."]}}